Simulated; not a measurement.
{"formula": "C11H12N4O", "space_group": "P-1", "property": "relaxed structure and formation energy", "method": {"name": "r²SCAN+rVV10", "program": "dft", "known_error": "On molecular and organic crystals with hydrogen in our tests, none with a Hubbard U, it put 14 formation energies 0.1 eV per atom below their measured enthalpies, and made volumes 5% too small, on average. Its competing phases and elements may have used any of our builds. Put on one zero, their energies agreed within 0.13 meV per atom in nine of ten, but about one magnetic run in fifty ended in another state."}, "notes": ["The hull is built from a list of measured and predicted phases of these elements, in the same method. Most of those were relaxed by a learned potential and then loosely by DFT, which in a few left the potential's cell as it was.", "The formation energy leaves out zero-point energy, which matters with so much hydrogen, and in our tests those of compounds rich in N–H bonds lay 0.06 to 0.19 eV per atom below their measured enthalpies.", "The cohesive energy is relative to free atoms, and not to free molecules.", "An organic compound can lie far above the hull and still keep, since its bonds change only over high barriers.", "The groups are judged by their atoms' distances, and leave out bonds to metals.", "A label such as C1 counts that element's sites, in the structure's order.", "The formation energy is relative to graphite, H₂ molecules, O₂ molecules and N₂ molecules.", "Our list of phases has no other structure of this formula, so none was compared.", "In a crystal of molecules, the gap in r²SCAN+rVV10 was typically 35 to 45% narrower than by G₀W₀ in our tests."], "values": {"formation_energy_eV_per_atom": -0.112, "energy_above_hull_meV_per_atom": 188, "cohesive_energy_eV_per_atom": 4.93, "band_gap_eV": 3.35, "gap_is_direct": false, "least_direct_gap_eV": 3.41, "density_g_per_cm3": 1.44, "volume_Å3_per_atom": 8.9, "magnetic_order": "none", "covalent_groups_of_non_metals_per_formula_unit": {"C11H12N4O": 1}, "dimensions_of_bonding": 0, "is_polar": false, "nearest_neighbours_Å": {"H–N": 1.02, "C–H": 1.08, "C–O": 1.24, "C–N": 1.33, "N–N": 1.34}, "neighbours": {"C1": "2 H at 1.09 Å (109° apart), 1 N at 1.45 Å and 1 C at 1.51 Å (N–C–C 112°)", "C2 and C10": "1 H at 1.08 to 1.09 Å, 1 N at 1.33 to 1.35 Å and 1 C at 1.38 to 1.39 Å (N–C–C 107 to 124°)", "C3": "2 H at 1.09 Å (105° apart) and 2 C at 1.51 Å (C–C–C 114°)", "C4, C8, C9 and C11": "1 H at 1.08 Å and 2 C at 1.38 to 1.41 Å (C–C–C 105 to 119°)", "C5 and C6": "1 N at 1.34 Å and 2 C at 1.40 to 1.46 Å", "C7": "1 O at 1.24 Å, 1 N at 1.34 Å (O–C–N 124°) and 1 C at 1.51 Å", "H1, H2, H3, H4, H5, H6, H7, H8, H10 and H11": "1 C at 1.08 to 1.09 Å", "H9": "1 N at 1.03 Å, facing 1 N at 1.94 Å (N–H···N 168°)", "H12": "1 N at 1.02 Å, facing 1 O at 1.86 Å (N–H···O 178°)", "O": "1 C at 1.24 Å", "N1": "1 N at 1.34 Å and 2 C at 1.35 and 1.45 Å", "N2": "1 N at 1.34 Å and 1 C at 1.34 Å (N–N–C 105°)", "N3": "2 C at 1.33 and 1.34 Å (118° apart)", "N4": "2 H at 1.02 and 1.03 Å (121° apart) and 1 C at 1.34 Å"}, "lowest_mixture_of_other_formulas": [{"formula": "NH3", "space_group": "P2_13", "share_of_atoms": 0.429, "formation_energy_eV_per_atom": -0.365, "structure_is_from": "the Materials Project"}, {"formula": "C", "share_of_atoms": 0.375}, {"formula": "NH4CH2O2N", "space_group": "Ibam", "share_of_atoms": 0.196, "formation_energy_eV_per_atom": -0.731, "structure_is_from": "the Materials Project"}], "energy_above_that_mixture_meV_per_atom": 188}, "structure": {"cell": {"a": 7.414, "b": 8.287, "c": 8.352, "alpha": 99.48, "beta": 99.94, "gamma": 89.25}, "sites": [["C", "2i", -0.007, 0.2504, 0.0621], ["C", "2i", 0.088, 0.3369, 0.3666], ["C", "2i", 0.127, 0.2186, 0.9435], ["C", "2i", 0.1681, 0.2598, 0.4943], ["C", "2i", 0.1982, 0.099, 0.4183], ["C", "2i", 0.2754, 0.9624, 0.4958], ["C", "2i", 0.285, 0.3403, 0.9802], ["C", "2i", 0.2923, 0.8077, 0.4035], ["C", "2i", 0.3575, 0.6803, 0.4843], ["C", "2i", 0.3897, 0.8674, 0.7363], ["C", "2i", 0.4043, 0.709, 0.6553], ["H", "2i", 0.0554, 0.6244, 0.9287], ["H", "2i", 0.0423, 0.4604, 0.3627], ["H", "2i", 0.0541, 0.221, 0.8182], ["H", "2i", 0.1247, 0.8328, 0.9824], ["H", "2i", 0.1794, 0.0948, 0.9401], ["H", "2i", 0.204, 0.3122, 0.6225], ["H", "2i", 0.2541, 0.7894, 0.2707], ["H", "2i", 0.3695, 0.5597, 0.414], ["H", "2i", 0.4045, 0.1947, 0.8085], ["H", "2i", 0.4309, 0.8963, 0.8695], ["H", "2i", 0.4551, 0.6132, 0.7245], ["H", "2i", 0.4714, 0.6221, 0.0938], ["O", "2i", 0.2843, 0.47, 0.0789], ["N", "2i", 0.0744, 0.2258, 0.2271], ["N", "2i", 0.1404, 0.0801, 0.2549], ["N", "2i", 0.3276, 0.9918, 0.6603], ["N", "2i", 0.4221, 0.2974, 0.8974]], "relaxed_in": "r²SCAN+rVV10", "before_relaxation": {"source": "a measured one from the Crystallography Open Database", "space_group": "P-1", "cell": {"a": 7.745, "b": 8.352, "c": 8.48, "alpha": 97.99, "beta": 98.95, "gamma": 90.4}, "sites": [["C", "2i", 0.0019, 0.2521, 0.0642], ["C", "2i", 0.0879, 0.3331, 0.3628], ["C", "2i", 0.1302, 0.2224, 0.9468], ["C", "2i", 0.1622, 0.2569, 0.4874], ["C", "2i", 0.1923, 0.0998, 0.4158], ["C", "2i", 0.2694, 0.9645, 0.4932], ["C", "2i", 0.2837, 0.3422, 0.9785], ["C", "2i", 0.2882, 0.8142, 0.4039], ["C", "2i", 0.3569, 0.6901, 0.4829], ["C", "2i", 0.3862, 0.8697, 0.7269], ["C", "2i", 0.4054, 0.717, 0.6479], ["H", "2i", 0.0373, 0.6377, 0.9336], ["H", "2i", 0.0518, 0.4395, 0.3703], ["H", "2i", 0.0683, 0.2257, 0.8387], ["H", "2i", 0.0994, 0.8199, 0.9734], ["H", "2i", 0.1748, 0.1145, 0.9503], ["H", "2i", 0.1874, 0.2996, 0.5959], ["H", "2i", 0.2547, 0.7979, 0.2926], ["H", "2i", 0.3706, 0.589, 0.4253], ["H", "2i", 0.4039, 0.211, 0.8293], ["H", "2i", 0.421, 0.8884, 0.8381], ["H", "2i", 0.4498, 0.6345, 0.7041], ["H", "2i", 0.4963, 0.6377, 0.0942], ["O", "2i", 0.2877, 0.4683, 0.0739], ["N", "2i", 0.0761, 0.2268, 0.2272], ["N", "2i", 0.1396, 0.0822, 0.2562], ["N", "2i", 0.3205, 0.9929, 0.6535], ["N", "2i", 0.4123, 0.3002, 0.8946]]}}, "measured": ["Measured at an unlisted temperature: a = 7.745 Å, b = 8.352 Å, c = 8.480 Å, α = 97.99°, β = 98.95° and γ = 90.40° (Huang et al., Acta Crystallographica E, 2009; COD 2222112). The relaxed volume is 7.1% smaller. In the measured cell, the relaxed fractional coordinates put every atom but H within 0.10 Å of its measured place, and every H within 0.27 Å. A measured place of H is often rough, above all where it was found with X-rays, which hardly see H and put it too near the atom that it is bonded to."], "notes_on_the_results": {"notes": ["DFT reaches this structure both by itself and after a learned potential has taken the relaxation's first steps. No distortion of lower symmetry was looked for, except any that an order of spins or orbitals brings, so the crystal may be unstable against one.", "Its volume ends 7% smaller than in the measured structure from which it began. The calculation leaves out thermal and zero-point expansion.", "The strongest bonds, judged by their lengths, form separate C₁₁H₁₂ON₄ groups, and the shortest contact between those is H–O at 1.86 Å. Between atoms other than H it is O–N at 2.89 Å.", "No moments survive from a start with parallel spins.", "The band gap is indirect, from the zone-boundary point k = (0.5, 0, 0) to the zone-boundary point k = (0, 0.5, 0). The least direct gap lies at the zone-boundary point k = (0.5, −0.5, 0). Here k is in the reciprocal axes of the conventional cell."]}, "run_times": {"relaxation_and_ground_state": ["The learned potential PET-MAD, first guess at the structure, which DFT may not use (56 atoms): 47 s on 4 vCPUs (AMD EPYC).", "r²SCAN+rVV10 single point, 2 runs (56 atoms, 3×3×3 k-mesh, spin-polarised): 29 to 37 s each on 16 vCPUs (Intel Xeon).", "r²SCAN+rVV10 relaxation, 3 runs (56 atoms): from 22 s (18 k-points, 14 steps) to 34 s (3×3×3 k-mesh, 16 steps) on 16 vCPUs (Intel Xeon), summing to 80 s.", "r²SCAN+rVV10 single point with band energies, 2 runs (56 atoms, 3×3×3 k-mesh): 23 s (bands at 76 k-points) and 54 s (bands at 108 k-points) on 16 vCPUs (Intel Xeon).", "Together these used 63 vCPU-minutes."]}}